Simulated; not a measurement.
{"formula": "Ga2S3", "space_group": "Cc", "property": "surface energy and band edges", "of": {"face": "(0 1 0)", "termination": "Ga, with GaS3 at 0.15 Å beneath it as cut"}, "method": {"name": "r²SCAN on a slab, with HSE06 for the band edges that are marked so", "program": "dft", "known_error": "In our tests on ten faces, ionisation energies were on average 0.4 eV off in HSE06 and 0.8 in r²SCAN, and up to 1.1 and 1.7 too low (MgO), and seven faces' affinities 0.3 and 0.4 eV off on average, and up to 0.9 and 1.2; the surface energy is untested."}, "notes": ["The cut breaks 11.8 Ga–S (2.20 to 2.33 Å) bonds per nm², for the two new faces together.", "The slab is bare and stoichiometric. A learned potential (PET-OMat) chose its cut and starting positions, from which r²SCAN relaxed it, with its middle held. A reconstruction may have been missed.", "The remaining notes are on the crystal's structure and ground state.", "The gap in r²SCAN is typically 20 to 30% too narrow, by our tests."], "caution": "Some of these results are doubtful; see the notes after them.", "values": {"surface_energy_J_per_m2": 0.44, "ionisation_energy_eV": 6.25, "electron_affinity_eV": 3.92, "ionisation_energy_hse06_eV": 6.67, "electron_affinity_hse06_eV": 3.72, "gap_at_face_eV": 2.33, "tensile_surface_stress_averaged_over_directions_N_per_m": -0.2, "outer_atoms_move_out_from_slab_middle_A": {"Ga": -0.25}}, "structure": {"cell": {"a": 11.254, "b": 6.458, "c": 7.059, "beta": 121.07}, "sites": [["Ga", "4a", 0, 0.0664, 0], ["Ga", "4a", 0.1591, 0.4023, 0.4903], ["S", "4a", 0.0303, 0.4128, 0.1076], ["S", "4a", 0.2021, 0.0893, 0.6343], ["S", "4a", 0.3631, 0.413, 0.117]], "relaxed_in": "r²SCAN", "starting_structure": "a measured one from the Crystallography Open Database", "slab": {"atoms": 60, "thickness_A": 19.4, "surface_cell": {"a": 7.06, "b": 9.72, "gamma": 97.4}}}, "ground_state": {"method": "r²SCAN", "program": "dft", "energy_above_hull_meV_per_atom": 0, "magnetic_order": "none"}, "notes_on_the_results": {"notes": ["Relaxing forms new Ga–S bonds of 2.16 Å in place of severed ones.", "It moves S atoms by up to 2.9 Å, so the values are of a face that has rearranged, and may no longer end as it was cut."]}, "run_times": {"this_property": ["The learned potential PET-OMat, first guess at the structure, which DFT may not use (10 atoms): 11 s on 4 vCPUs (AMD EPYC).", "The learned potential PET-OMat, screening and relaxations of candidate slabs, 4 runs (at most 128 atoms): from 77 s (1 face) to 3.9 min (14 faces) on 16 vCPUs, summing to 8.0 min.", "r²SCAN relaxation in a fixed cell, 5 runs (cell with vacuum): from 95 s (40 atoms, 6 k-points, 6 steps) to 19 min (40 atoms, 36 k-points, 10 steps) on 16 vCPUs, summing to 33 min.", "r²SCAN single point, 12 runs: from 14 s (30 atoms, 12 k-points, cell with vacuum) to 9.1 min (60 atoms, 45 k-points, cell with vacuum) on 16 vCPUs (AMD EPYC), summing to 27 min.", "r²SCAN single point, 6 runs: from 9 s (10 atoms, 60 k-points) to 80 s (40 atoms, 4 k-points, cell with vacuum) on 4 vCPUs (AMD EPYC), summing to 2.5 min.", "r²SCAN single point with band energies, 2 runs (cell with vacuum): 3.0 min (60 atoms, 9 k-points, bands at 17 k-points) and 3.7 min (40 atoms, 72 k-points, bands at 20 k-points) on 16 vCPUs (AMD EPYC).", "r²SCAN single point with band energies, 2 runs (10 atoms, bands at 1 k-point): 7 s (48 k-points) and 7 s (36 k-points) on 4 vCPUs (AMD EPYC).", "HSE06 single point with band energies (10 atoms, 48 k-points, bands at 3 k-points): 72 s on 16 vCPUs (AMD EPYC).", "HSE06 single point, 2 runs (cell with vacuum): 7.4 min (40 atoms, 4 k-points) and 14 min (30 atoms, 12 k-points) on 16 vCPUs (AMD EPYC).", "Together these used 26 vCPU-hours.", "These runs were for 4 cuts of its faces together."]}}